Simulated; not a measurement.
{"formula": "Mg3ZnO4", "space_group": "P4/mmm", "property": "effective masses", "method": {"name": "r²SCAN without spin–orbit coupling or phonons, as the bare bands' conductivity masses, averaged over each edge's carriers at 300 K", "program": "The DFT code and BoltzTraP2 26.3.1", "known_error": "In our tests against HSE06 with spin–orbit coupling, r²SCAN's mean masses were 8% off for the electrons of 12 semiconductors and 13% off for the holes of nine, which were mostly too light."}, "notes": ["A carrier's mass is the harmonic mean over directions.", "The distance to the next band is the least at one k-point, among the states within 0.1 eV of the edge.", "Values are capped at 50 mₑ. A heavier mass is only rough, and the interpolation's noise can make it far too light.", "The remaining notes are on the crystal's structure and ground state.", "The gap in r²SCAN is typically 20 to 30% too narrow, by our tests."], "structure": {"cell": {"a": 2.986, "c": 8.44}, "sites": [["Mg", "1a", 0, 0, 0], ["Mg", "2h", 0.5, 0.5, 0.2505], ["Zn", "1b", 0, 0, 0.5], ["O", "1c", 0.5, 0.5, 0], ["O", "1d", 0.5, 0.5, 0.5], ["O", "2g", 0, 0, 0.2476]], "relaxed_in": "r²SCAN", "starting_structure": "a calculated one from the Alexandria database"}, "values": {"electron_mass_mₑ": 0.36, "electron_masses_by_direction_mₑ": {"in the ab plane": 0.34, "along c": 0.38}, "electron_density_of_states_mass_mₑ": 0.35, "effective_density_of_conduction_states_at_300_K_per_cm3": 5.2e+18, "conduction_bottom_at": "Γ", "distance_to_the_next_conduction_band_eV": 3.22, "hole_mass_mₑ": 0.87, "hole_masses_by_direction_mₑ": {"in the ab plane": 0.58, "along c": "over 50"}, "hole_density_of_states_mass_mₑ": 3.4, "effective_density_of_valence_states_at_300_K_per_cm3": 1.6e+20, "valence_top_at": "X", "distance_to_the_next_valence_band_eV": 0.5}, "ground_state": {"method": "r²SCAN", "program": "dft", "energy_above_hull_meV_per_atom": 24, "magnetic_order": "none"}, "notes_on_the_results": {"notes": ["Holes, whose edge lies at X: 0.58 mₑ in the ab plane and 25000 along c, with a harmonic mean of 0.87. Their density-of-states mass, with all bands and valleys, is 3.45 mₑ. At the edge's own wavevector, the next band lies 0.57 eV lower. Among the states within 0.1 eV of the edge, that vertical distance falls to about 0.50 eV."]}, "run_times": {"this_property": ["r²SCAN single point with band energies, 7 runs (8 atoms, 128 k-points): from 3 s (bands at 1 k-point) to 12 s (bands at 253 k-points) on 4 vCPUs (Intel Xeon), summing to 59 s.", "BoltzTraP2, band interpolation and Boltzmann transport (8 atoms, 2 bands, 680 irreducible k-points): 48 s on 4 vCPUs (AMD EPYC).", "Together these used 7.1 vCPU-minutes."]}}